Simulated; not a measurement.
{"formula": "CaGeO3", "space_group": "Pnma", "property": "relaxed structure and ground state", "method": {"name": "optB86b-vdW", "program": "VASP 6.6.1", "in_general": "The crystal is relaxed with density functional theory in VASP, a plane-wave PAW code, using optB86b-vdW, a nonlocal van der Waals functional, with spin. DFT starts from a learned potential's guess (PET-MAD or PET-OMat) where that lies near the starting structure, and from the starting structure too where the guess goes far. A few collinear magnetic orders are tried wherever a moment survives, and the relaxation keeps the starting symmetry unless such an order lowers it. All this is at 0 K, for perfectly ordered crystals, without zero-point energy, spin–orbit coupling or a Hubbard U. VASP gives the energies, forces and stresses, and our own optimiser moves the atoms and the cell, with the stress corrected for the finite cutoff."}, "values": {"volume_Å3_per_atom": 10.54, "density_g_per_cm3": 5.06, "formation_energy_eV_per_atom": -2.449, "band_gap_eV": 2.26, "least_direct_gap_eV": 2.37, "magnetic_order": "none"}, "structure": {"cell": {"a": 5.328, "b": 7.488, "c": 5.285}, "sites": [["Ca", "4c", 0.0406, 0.25, 0.4914], ["Ge", "4a", 0, 0, 0], ["O", "4c", 0.485, 0.25, 0.5745], ["O", "8d", 0.2115, 0.5387, 0.71]], "relaxed_in": "optB86b-vdW", "starting_structure": "a calculated one from the Materials Project", "before_relaxation": {"space_group": "Pnma", "cell": {"a": 5.374, "b": 7.553, "c": 5.332}, "sites": [["Ca", "4c", 0.0399, 0.25, 0.4917], ["Ge", "4a", 0, 0, 0], ["O", "4c", 0.484, 0.25, 0.5737], ["O", "8d", 0.2121, 0.5384, 0.7104]]}}, "notes_on_the_results": {"notes": ["Relaxed CaGeO₃: space group Pnma, 20 atoms in the primitive cell, 10.54 Å³ per atom, 5.06 g/cm³", "Neighbours: Ca has 10 O (8 at 2.31 to 2.62 and 2 at 2.99 to 3.01 Å) [2 more O at 3.20 Å]. Ge has 6 O (2 at 1.91 and 4 at 1.92 Å) [GeO₆ octahedron]. O1 has 2 Ge at 1.91 Å (156° apart) and 4 Ca (2 at 2.31 to 2.41 and 2 at 2.99 to 3.01 Å). O2 has 2 Ge at 1.92 Å (155° apart) and 3 Ca (1 at 2.33, 1 at 2.54 and 1 at 2.62 Å). The shortest Ca–Ge distance is 3.08 Å, Ca–Ca 3.69 Å and Ge–Ge 3.74 Å.", "Formation energy: −2.449 eV per atom, from fcc Ca (space group Fm-3m), Ge (space group Fd-3m) and O₂ molecules.", "Magnetism: no moments survive from a start with parallel spins.", "Band gap (optB86b-vdW): 2.26 eV, indirect, from the zone-boundary point k = (0.5, 0, 0.5) to Γ. The least direct gap is 2.37 eV, at Γ. Here k is in the reciprocal axes of the conventional cell."]}, "run_times": {"this_calculation": ["VASP, optB86b-vdW single point, 2 runs (20 atoms): 67 s (24 k-points, spin-polarised, light settings) and 87 s (96 k-points) on 32 vCPUs (AMD EPYC).", "The learned potential PET-OMat, finite-difference Hessian to precondition DFT's relaxation (20 atoms): 10 s on 4 vCPUs (AMD EPYC).", "VASP, optB86b-vdW relaxation (20 atoms, 24 k-points, 4 steps): 2.4 min on 32 vCPUs (AMD EPYC).", "VASP, optB86b-vdW single point with band energies (20 atoms, 54 k-points, bands at 87 k-points): 3.2 min on 32 vCPUs (AMD EPYC).", "Together these used 4.4 vCPU-hours."]}}